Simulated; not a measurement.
{"formula": "Ti5BBi3", "space_group": "P6_3/mcm", "property": "plasma frequency and Fermi velocity", "method": {"name": "r²SCAN", "program": "The DFT code and BoltzTraP2 26.3.1", "known_error": "In our tests on 28 metals, its plasma frequencies missed the measured ones by 13% in the median and were mostly too high, most of all in the magnets Fe and FeSn, at 1.7 and 2.6 times the measured."}, "notes": ["BoltzTraP2 interpolated the bands from 2400 irreducible k-points. The sums over the Fermi surface are at 300 K, without spin–orbit coupling. The plasma frequency is Drude's, unscreened. All electrons are taken to have one mean free path λ, which isn't calculated. Correlations that make electrons heavier are left out."], "structure": {"cell": {"a": 8.264, "c": 5.524}, "sites": [["Ti", "4d", "1/3", "2/3", 0], ["Ti", "6g", 0.2196, 0, 0.25], ["B", "2b", 0, 0, 0], ["Bi", "6g", 0.604, 0, 0.25]], "relaxed_in": "r²SCAN", "starting_structure": "a calculated one from the Alexandria database"}, "values": {"plasma_frequency_eV": 1.8, "rms_fermi_velocity_1e5_m_per_s": 2.56, "resistivity_times_mean_free_path_1e-16_ohm_m2": 40.2, "lowest_plasma_frequency_eV": 1.69, "highest_plasma_frequency_eV": 2.0, "resistivity_times_mean_free_path_along_best_axis_1e-16_ohm_m2": 32.2, "resistivity_times_mean_free_path_along_worst_axis_1e-16_ohm_m2": 46.0}, "ground_state": {"method": "r²SCAN", "program": "dft", "energy_above_hull_meV_per_atom": 65, "magnetic_order": "none"}, "notes_on_the_results": {"notes": ["The plasma frequency is 1.69 eV in the ab plane and 2.00 along c, with a root mean square of 1.80. On their own k-mesh, these sums have 0.34 states per eV and atom at the Fermi level.", "The resistivity times λ is 46.0 × 10⁻¹⁶ Ω m² in the ab plane and 32.2 along c, with a harmonic mean of 40.2."]}, "run_times": {"this_property": ["r²SCAN single point with band energies, 12 runs (18 atoms, 175 k-points): from 10 s (bands at 35 k-points) to 2.2 min (bands at 1,200 k-points) on 16 vCPUs (Intel Xeon), summing to 11 min.", "BoltzTraP2, band interpolation and Boltzmann transport, 6 runs (18 atoms, 10 bands): from 4 s (390 irreducible k-points) to 55 s (2,400 irreducible k-points) on 4 vCPUs (Intel Xeon), summing to 85 s.", "Together these used 3.1 vCPU-hours."]}}